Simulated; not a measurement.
{"formula": "Ti2Ta8Ru", "space_group": "C2/m", "property": "orbital make-up of the electronic states", "method": {"name": "r²SCAN, with Löwdin's projections of the states", "program": "our DFT code", "known_error": "In our tests on 61 crystals, our DFT code and VASP agreed within 0.05 eV on a centre and 1 point on a share nine times in ten, but another choice of orbitals often changes a share by 10 to 60% of itself, and typically moves a centre by 0.1 eV, or by 0.3 for an early metal's d and 0.7 for a metal's p."}, "notes": ["Our DFT code projects the states on free atoms' orbitals, made orthogonal by Löwdin's method, and our own script averages over energy, so counts and shares are approximate.", "A shell's centre is the mean energy of the middle 80% of its filled states, over all its element's atoms, and its marks are the means around their 10% and 90% points. Its count includes its share of the bonds, so a formally empty shell has one too.", "Energies are from the Fermi level, and states are counted down to −12 eV, or −17 for Ti 3d and Ta 5d. A shell may have gaps between its marks, so its centre is a mean and needn't be a level. Weight in a distant band can pull a mark far out, and the centre too.", "Densities of states are of both spins, and are converged to about 5%, except beside narrow peaks and in dips. Those at the Fermi level are averaged over about 0.1 eV, so beside a steep edge they take in its tail.", "The rest of the states lies in shells that aren't named, such as most elements' outer s, or in no orbital, as between the atoms. Most metals' empty p shells aren't projected on, so their neighbours' counts and shares take in part of that weight.", "These states are calculated without spin–orbit coupling, which would split Ta 5d."], "caution": "The crystal's structure or ground state is in some doubt; see the notes after the results.", "values": {"filled_shells": {"Ti 3d": {"electrons_per_atom": 2.9, "centre_eV": -1.31, "lower_mark_eV": -3.6, "upper_mark_eV": -0.2}, "Ta 5d": {"electrons_per_atom": 4.0, "centre_eV": -1.89, "lower_mark_eV": -3.9, "upper_mark_eV": -0.4}, "Ru 4d": {"electrons_per_atom": 7.2, "centre_eV": -2.97, "lower_mark_eV": -4.2, "upper_mark_eV": -1.4}}, "states_at_the_fermi_level_per_eV_per_atom": 1.16, "mean_states_per_eV_per_atom_in_ranges_from_the_fermi_level": {"−1.5 to 0 eV": 1.26, "−0.3 to 0 eV": 1.33, "0 to 0.3 eV": 1.06, "0 to 1.5 eV": 0.74}, "shares_at_the_fermi_level_percent": {"Ta 5d": 59, "Ti 3d": 24, "Ru 4d": 2, "the rest": 14}, "states_at_the_fermi_level_per_eV_per_atom_of_its_element": {"Ti 3d": 1.56, "Ta 5d": 0.94, "Ru 4d": 0.29}}, "structure": {"cell": {"a": 15.359, "b": 4.588, "c": 5.407, "beta": 90.01}, "sites": [["Ti", "4i", 0.36, 0, 0.8137], ["Ta", "4i", 0.089, 0, 0.442], ["Ta", "4i", 0.1766, 0, 0.9076], ["Ta", "4i", 0.2719, 0, 0.3574], ["Ta", "4i", 0.4558, 0, 0.2675], ["Ru", "2a", 0, 0, 0]], "relaxed_in": "r²SCAN", "starting_structure": "a calculated one from the Alexandria database"}, "ground_state": {"method": "r²SCAN", "program": "our DFT code", "energy_above_hull_meV_per_atom": 84, "magnetic_order": "antiferromagnetic", "kind_of_order_is_decided_in_this_method": false}, "notes_on_the_results": {"notes": ["Within 1.5 eV of the Fermi level the density of states, per eV and atom and averaged over about 0.1 eV, is highest (1.42) at −0.30 eV. Within 1.5 eV of the Fermi level it is lowest (0.40) at +0.85 eV.", "The remaining notes are on the crystal's structure and ground state.", "The magnetic order is undecided, since the lowest states are too close to rank with confidence. DFT often gives a metal weak moments that the real one lacks, so this one's may not be real."]}, "run_times": {"this_property": ["Our DFT code, r²SCAN single point with density of states (11 atoms, 448 k-points, 2,700-point k-mesh for the density of states, spin-polarised): 6.0 min on 16 vCPUs (AMD EPYC)."]}}